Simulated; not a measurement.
{"material": "P6₃/mmc Nd(0001) on Fm-3m Pt(111)", "family": "joints between two conductors", "design": {"substrate": "Pt", "film": "Nd", "fit": 1}, "method": "One abrupt interface between two stoichiometric slabs in vacuum, at 0 K, with the film strained to the substrate. Indices are on the axes of each space group's standard setting. Each crystal was relaxed beforehand in r²SCAN+rVV10 in VASP. The learned potential PET-MAD ranked its faces and endings, and with D3 chose the arrangement, and but for magnetic metals and some other magnets set the film's thinning and inner displacements and each slab's far face, which DFT holds as they are. r²SCAN+rVV10 in our DFT code (PAW, 480 eV, dipole correction) relaxed up to 6 Å on each side of the interface, and the same atoms of each slab alone, for up to three pairs of endings. The values are those of the pair with the highest work of separation less the cost of its two cuts, which is the potential's less what the bare slabs gain in DFT.", "check_against_measurements": {"summary": "The works were compared with published values for 30 pairs. The 6 pairs of solid elements, whose values rest on estimated surface energies, were 0.27 J/m² off (root mean square), but the 24 of a metal on a carbide, nitride or boride, mostly measured as liquid drops and then raised by 28% (the median by which the solid metals' calculated surface energies exceed their liquids' measured surface tensions), were 1.3 J/m² too high on average, and their differences hardly beat predicting none (1.15 against 1.26 J/m²). The work functions of 41 faces, nearly all of elements, were 0.31 eV off, and 0.11 eV too low on average. Works between other compounds, and the distance, are unchecked. About a fifth of the library was added after this comparison: most of its magnets, ordered alloys and semimetals, every crystal of over 24 atoms, and those with Pr, Nd or a noble gas.", "properties": {"work of separation": {"bar": "missed, with an error in a change of 1.18 J/m², against a bar of 0.45 and 1.44 for predicting no change", "least_change_taken_as_resolved": "1.45 J/m²"}, "contact potential": {"bar": "missed, with an error in a change of 0.41 eV, against a bar of 0.30 and 0.82 for predicting no change", "least_change_taken_as_resolved": "0.45 eV"}}}, "warnings": ["The 4f electrons of Nd are held in the core, as for a trivalent atom, by pslibrary's PAW files with an added f projector that was set by agreement with VASP.", "Nothing tests how far the two crystals would react in time, or whether this interface could be grown. Other faces, endings or oxygen contents can give very different values."], "caution": "Some of these results are doubtful; see the notes after them.", "substrate": {"formula": "Pt", "space_group": "Fm-3m", "lattice_lengths_A": [3.935, 3.935, 3.935], "face": "(111)", "cells_in_the_ending": 1, "outer_planes_before_relaxing": "Pt, Pt at 2.3 Å", "bare_work_function_eV": 5.86}, "film": {"formula": "Nd", "space_group": "P6_3/mmc", "lattice_lengths_A": [3.691, 3.691, 11.843], "face": "(0001)", "cells_in_the_ending": 1, "outer_planes_before_relaxing": "Nd, Nd at 3.0 Å", "note": "The lattice lengths are the unstrained crystal's, and the bare levels the strained film's.", "bare_work_function_eV": 3.36}, "fit": "4 cells of Nd(0001) on 7 of Pt(111), with [2-1-10] along [2-31], in 46.9 Å² and 58 atoms; the film is strained by −0.3% and −0.3% in the plane and +0.0% along its normal", "values": {"work_of_separation_J_per_m2": 4.61, "shortest_distance_across_A": 2.65, "contact_potential_eV": -2.5}, "standard_errors": {}, "definitions": {"work_of_separation_J_per_m2": "The energy to part the interface into two relaxed slabs, with the film still strained.", "shortest_distance_across_A": "The shortest distance between an atom of the substrate and one of the film.", "contact_potential_eV": "The film's work function less the substrate's, on the bare faces that join."}, "search": ["the learned potential PET-MAD, with D3's dispersion, relaxed 32 placings, and has a work of separation of 4.48 J/m² for this one", "Nd ends, before relaxing and in one cell of its face, in Nd, Nd at 3.0 Å", "the potential has no spin, and was given La in place of Nd"], "other_endings": [], "bonding": "shortest distance across 2.65 Å (Nd–Pt, the film's atom first); contacts within 1.17 times their covalent radii and 0.7 Å of both atoms' shortest: Nd–Pt 27.7 per nm² at 2.65–2.95 Å", "structure": {"cell_A": [[-1.391, 7.23, 0.0], [-5.566, -4.82, 0.0], [0.0, 0.0, 35.84]], "symbols": "Pt Pt Pt Pt Pt Pt Pt Pt Pt Pt Pt Pt Pt Pt Pt Pt Pt Pt Pt Pt Pt Pt Pt Pt Pt Pt Pt Pt Pt Pt Pt Pt Pt Pt Pt Pt Pt Pt Pt Pt Pt Pt Nd Nd Nd Nd Nd Nd Nd Nd Nd Nd Nd Nd Nd Nd Nd Nd", "substrate_atoms": 42, "positions_from_the_learned_potential_A": [[-2.78, -1.6, 6.66], [-4.17, -0.8, 8.95], [-2.78, 4.82, 11.21], [-2.78, -1.6, 13.44], [-4.19, -0.76, 15.68], [-4.16, -2.43, 17.75], [-4.17, 0.81, 6.66], [-5.56, 1.61, 8.95], [-2.78, 0.0, 11.21], [-4.17, 0.81, 13.47], [-5.54, 1.58, 15.82], [-5.74, -0.23, 18.2], [-1.39, 0.81, 6.66], [-2.78, 1.61, 8.95], [-0.0, -0.0, 11.21], [-1.4, 0.79, 13.47], [-2.77, 1.6, 15.82], [-3.05, 0.07, 18.25], [-2.78, 3.22, 6.66], [-4.17, 4.02, 8.95], [-1.39, 2.41, 11.21], [-2.76, 3.21, 13.47], [-4.11, 4.01, 15.68], [-3.95, 2.62, 18.21], [-5.56, 3.22, 6.66], [-5.56, -3.21, 8.95], [-4.17, 2.41, 11.21], [-5.55, 3.2, 13.44], [-5.58, -3.27, 15.68], [-6.66, 2.33, 18.27], [-5.56, -1.6, 6.66], [-1.39, 4.02, 8.95], [-4.17, -2.41, 11.21], [-5.57, -1.61, 13.44], [-1.4, 4.0, 15.8], [-1.29, 2.12, 18.22], [-1.39, 5.63, 6.66], [-1.39, -0.8, 8.95], [-5.57, -0.0, 11.21], [-1.39, 5.62, 13.48], [-1.37, -0.79, 15.81], [-2.87, 5.08, 18.23], [-3.3, 0.98, 29.18], [-3.98, -1.02, 26.34], [-3.0, 0.56, 23.61], [-4.86, 1.25, 20.47], [-4.0, 4.59, 29.18], [-4.68, 2.6, 26.34], [-3.7, 4.19, 23.54], [-4.2, -2.4, 20.37], [-6.09, -1.43, 29.18], [-1.2, 1.39, 26.34], [-5.76, -1.85, 23.25], [-2.04, 3.65, 20.46], [-6.78, 2.18, 29.18], [-1.89, 5.0, 26.34], [-6.49, 1.78, 23.33], [-1.41, 0.0, 20.5]], "relaxed_positions_A": [[-2.78, -1.6, 6.66], [-4.17, -0.8, 8.95], [-2.78, 4.82, 11.21], [-2.78, -1.61, 13.44], [-4.19, -0.76, 15.68], [-4.18, -2.44, 17.69], [-4.17, 0.81, 6.66], [-5.56, 1.61, 8.95], [-2.78, 0.0, 11.21], [-4.18, 0.82, 13.47], [-5.56, 1.59, 15.79], [-5.9, -0.38, 18.26], [-1.39, 0.81, 6.66], [-2.78, 1.61, 8.95], [0.0, 0.0, 11.21], [-1.42, 0.79, 13.47], [-2.78, 1.59, 15.85], [-3.26, 0.1, 18.27], [-2.78, 3.22, 6.66], [-4.17, 4.02, 8.95], [-1.39, 2.41, 11.21], [-2.76, 3.19, 13.46], [-4.11, 3.99, 15.67], [-3.82, 2.72, 18.25], [-5.56, 3.22, 6.66], [-5.56, -3.21, 8.95], [-4.17, 2.41, 11.21], [-5.57, 3.2, 13.44], [-5.61, -3.28, 15.67], [-6.5, 2.27, 18.28], [-5.56, -1.6, 6.66], [-1.39, 4.02, 8.95], [-4.17, -2.41, 11.21], [-5.57, -1.61, 13.44], [-1.4, 4.0, 15.78], [-1.28, 1.91, 18.26], [-1.39, 5.63, 6.66], [-1.39, -0.8, 8.95], [-5.57, 0.0, 11.21], [-1.39, 5.62, 13.47], [-1.38, -0.8, 15.79], [-2.93, 5.24, 18.25], [-3.13, 0.82, 29.39], [-3.81, -1.18, 26.56], [-3.06, 0.71, 23.6], [-4.88, 1.2, 20.45], [-3.83, 4.43, 29.39], [-4.5, 2.44, 26.56], [-3.8, 4.31, 23.55], [-4.18, -2.44, 20.35], [-5.91, -1.59, 29.39], [-1.02, 1.23, 26.56], [-5.84, -1.75, 23.57], [-2.07, 3.57, 20.44], [-6.61, 2.02, 29.39], [-1.72, 4.85, 26.56], [-6.57, 1.86, 23.64], [-1.41, -0.05, 20.46]], "largest_force_eV_per_A": 0.077}, "notes_on_the_results": {"warnings": ["The joined cell has rearranged, moving an atom of Nd in Nd by 2.6 Å, and another search could end elsewhere."]}, "run_times": ["structure search with the learned potential PET-MAD and D3 (58 atoms): 145 s on 16 vCPUs (AMD EPYC).", "r²SCAN+rVV10 relaxation of a slab in our DFT code, 2 runs (42 to 58 atoms): 40 to 504 s each on 16 vCPUs (Intel Xeon).", "r²SCAN+rVV10 single point of a slab in our DFT code, 2 runs (42 to 58 atoms): 122 to 233 s each on 16 vCPUs (Intel Xeon).", "r²SCAN+rVV10 relaxation of a slab in our DFT code (16 atoms): 324 s on 16 vCPUs (Intel Xeon).", "r²SCAN+rVV10 single point of a slab in our DFT code (16 atoms): 78 s on 16 vCPUs (Intel Xeon)."]}